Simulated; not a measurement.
{"material": "amorphous La₅₉Si₄₁ oxide", "nominal_atomic_percent": {"La": 21.81, "O": 63.03, "Si": 15.16}, "how_its_cells_were_made": "The learned potential PET-MAD-S 1.6 cooled 6 melts of about 100 atoms (starting temperature 4000 to 4500 K) at 88 to 98 K/ps, with its pressure corrected to DFT's, to 45% of their starting temperature, and then to 300 K in a few ps. VASP, in r²SCAN+rVV10 without spin, then relaxed each glass's atoms and volume at 0 K. Springs kept the hot anions from pairing. So fast a quench leaves more disorder than a real glass has, and the composition may really crystallise or unmix.", "cell": "Number 1 of 6. One cell's values scatter about the glass's.", "atoms_in_the_cell": {"La": 22, "O": 63, "Si": 15}, "structure": {"method": "A learned potential's quench, last relaxed in r²SCAN+rVV10 by our DFT code.", "cubic_cell_side_angstrom": 11.427, "positions_angstrom": {"La": [[8.08, 3.0, 3.23], [7.68, 9.63, 9.49], [6.39, 6.88, 11.4], [9.49, 6.63, 1.68], [2.45, 10.36, 4.64], [0.21, 0.86, 1.86], [3.66, 9.82, 8.53], [2.28, 6.59, 2.56], [3.55, 9.93, 1.17], [0.36, 9.36, 10.22], [11.19, 5.19, 4.83], [8.42, 8.0, 5.23], [1.79, 1.33, 9.81], [8.96, 5.35, 8.54], [2.0, 5.34, 9.07], [2.71, 2.75, 4.14], [7.64, 9.93, 1.92], [9.43, 1.19, 10.1], [6.47, 11.34, 5.35], [4.19, 3.72, 0.29], [5.47, 4.48, 6.45], [10.82, 11.04, 7.13]], "O": [[10.92, 8.43, 0.89], [2.06, 6.12, 4.82], [11.4, 11.01, 4.8], [2.02, 1.03, 3.06], [1.19, 10.41, 8.32], [9.59, 3.51, 9.91], [4.5, 2.31, 6.08], [7.66, 0.11, 11.23], [3.86, 4.84, 2.76], [9.72, 1.13, 3.4], [9.79, 10.36, 9.2], [0.74, 3.32, 5.89], [7.3, 8.98, 7.15], [2.51, 10.7, 10.76], [2.32, 0.98, 5.82], [0.03, 1.79, 8.13], [9.71, 3.26, 6.7], [1.19, 2.64, 0.6], [4.42, 11.03, 6.39], [6.05, 4.2, 4.19], [11.35, 7.6, 3.27], [5.7, 8.49, 1.83], [0.91, 4.24, 2.76], [9.36, 4.99, 3.45], [8.45, 5.35, 11.27], [3.67, 8.53, 3.38], [2.66, 7.83, 0.65], [6.79, 0.87, 3.04], [10.54, 8.76, 6.51], [6.24, 9.17, 4.31], [4.18, 6.03, 10.67], [7.24, 7.13, 9.06], [8.74, 10.51, 4.89], [3.45, 0.98, 8.29], [4.55, 2.29, 2.28], [7.61, 2.12, 5.5], [1.29, 9.8, 2.37], [4.99, 8.01, 7.96], [8.52, 1.11, 7.78], [10.8, 4.65, 0.6], [6.86, 6.44, 6.58], [2.37, 7.73, 9.52], [5.78, 2.16, 10.87], [5.4, 0.08, 0.98], [2.93, 3.44, 9.82], [10.61, 7.32, 8.87], [5.68, 11.04, 9.73], [0.02, 4.45, 8.19], [8.37, 8.01, 2.97], [6.22, 5.11, 1.66], [4.48, 11.26, 3.42], [7.97, 8.52, 0.14], [3.38, 5.78, 7.02], [9.01, 2.77, 0.94], [7.36, 3.65, 7.67], [11.28, 0.27, 11.09], [10.17, 10.12, 2.7], [9.87, 6.34, 6.52], [1.92, 5.18, 0.52], [2.77, 8.44, 6.13], [4.66, 8.6, 10.68], [5.49, 6.67, 3.78], [0.97, 6.78, 7.01]], "Si": [[11.35, 8.96, 2.35], [9.39, 4.01, 11.43], [11.3, 3.14, 7.25], [10.91, 7.41, 7.29], [5.26, 0.88, 2.47], [5.42, 5.18, 3.07], [3.46, 7.51, 10.7], [6.09, 0.6, 10.93], [0.87, 4.13, 1.12], [6.48, 7.62, 7.65], [3.67, 1.05, 6.72], [5.27, 8.25, 3.4], [8.25, 2.47, 6.94], [9.98, 11.11, 4.06], [2.44, 6.88, 6.22]]}}, "density": {"method": "The volume that VASP's r²SCAN+rVV10 gave after the learned potential's quench.", "known_error": "It was 4% from the measured density (root mean square) in 45 oxide glasses and dense films.", "g_per_cm3": 4.99}, "thermal_conductivity": {"method": "Calculated by the harmonic theory of Allen and Feldman, in r²SCAN+rVV10 without spin, by our plane-wave PAW DFT code. That relaxed the cell's atoms again at its volume, to 0.003 eV/Å, and found its force constants by perturbation theory, at 500 eV and Γ. They were interpolated to 4×4×4 wavevectors, with the long-ranged forces of the Born charges. A mode's diffusivity sums its couplings to the others by the heat flux, and we gave that sum's delta function a Gaussian's standard deviation of 1 meV, which is four spacings of the lower half of the modes. The modes have Bose–Einstein statistics, and the structure is frozen at every temperature. Anharmonicity, the long free paths of sound waves, any electrons' heat and a film's interfaces are left out.", "known_error": "It usually reads low, and it failed its check on films. For about 55 bulk oxide glasses at room temperature, it gave a median 0.8 of the measured value, and 0.65 to 1.1 for eight in ten. About a quarter of those were measured as diffusivities, which we multiplied by our own heat capacities. For 19 oxide and nitride films the median was 0.8 too, but that range was 0.5 to 1.6, and it predicted the changes between one laboratory's films no better than assuming none. In–Zn and In–Ga–Zn oxides read 0.45 to 0.75, and no oxide of Hf or Zr could be checked. Other temperatures are nearly unchecked, and the cold values can be much lower still, as Si₃N₄'s was at 100 K.", "at_300_k_w_per_m_k": 0.611, "along_x_y_and_z_at_300_k_w_per_m_k": [0.594, 0.621, 0.62], "by_temperature_w_per_m_k": {"100 K": 0.363, "150 K": 0.463, "200 K": 0.531, "250 K": 0.578, "300 K": 0.611, "400 K": 0.655, "500 K": 0.681, "600 K": 0.697}}, "dielectric_response": {"method": "Perturbation theory in r²SCAN+rVV10 by our DFT code, on a shifted 2×2×2 mesh, with the ions' part from the harmonic modes at Γ. One soft mode can dominate that part in a cell.", "known_error": "These weren't themselves checked against measurements. In 356 oxide cells both constants were a median 2% above those of a method in VASP, whose static constant erred by about 25% against measured oxides. That one was 1.6 to 1.8 times too high for five of nine films with much La or Zr, and only 0.4 to 0.6 of the four highest measured constants, those of Nb₂O₅, SrTa₂O₆, LaLuO₃ and a bismuth borate.", "electronic_dielectric_constant": 3.45, "static_dielectric_constant": 16.5, "mean_born_charges_e": {"La": 4.05, "O": -2.15, "Si": 3.11}}, "run_times": ["r²SCAN+rVV10 relaxation, perturbation theory with a field and Allen–Feldman sums in our DFT code (100 atoms): 606 s on 16 vCPUs (AMD EPYC)."]}